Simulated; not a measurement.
{"formula": "Be2C", "space_group": "Fm-3m", "property": "the elastic constants, and the bulk, shear and Young's moduli", "method": {"name": "small strains, starting from the crystal as relaxed in vdW-DF3-opt2", "program": "VASP 6.6.1", "run_in": "vdW-DF3-opt2", "as_run": ["VASP strained the relaxed crystal, in vdW-DF3-opt2."], "in_general": "The cell is strained slightly along each independent direction, its atoms are relaxed, and the elastic constants are read from the stresses, in the ground state's own method and magnetic order. The moduli are Hill's means for a dense polycrystal at 0 K. They say how a perfect crystal gives at first, and nothing of when it yields or breaks. Our DFT code, VASP or ABINIT gives the forces and stresses, and our own scripts fit the constants to them. Outside our DFT code they also relax the atoms, and they correct VASP's stress for its cutoff."}, "notes": ["VASP strained the relaxed crystal, in vdW-DF3-opt2."], "structure": {"cell": {"a": 4.315}, "sites": [["Be", "8c", 0.25, 0.25, 0.25], ["C", "4a", 0, 0, 0]], "relaxed_in": "vdW-DF3-opt2", "starting_structure": "a measured one from the Crystallography Open Database"}, "values": {"bulk_modulus_in_GPa": 205, "shear_modulus_in_GPa": 236, "Young's_modulus_in_GPa": 511}, "notes_on_the_results": {"notes": ["Elastic constants in GPa (atoms relaxed under strains of about 1%): C₁₁ = 579, C₁₂ = 18.2, C₄₄ = 210.", "A polycrystal, by Hill's mean: bulk modulus 205 GPa, shear modulus 236 GPa, Young's modulus 511 GPa, Poisson's ratio 0.08."]}, "run_times": {"this_calculation": ["The learned potential PET-OMat, finite-difference Hessian to precondition DFT's relaxation, 2 runs (3 atoms): 9 to 10 s each on 4 vCPUs (AMD EPYC).", "VASP, vdW-DF3-opt2 relaxation in a fixed cell for the elastic constants, 2 runs (3 atoms, 10×10×10 k-mesh, 2 steps): 38 to 39 s each on 16 vCPUs (AMD EPYC).", "Together these used 22 vCPU-minutes."]}}